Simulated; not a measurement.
{"formula": "Rh2VSn", "space_group": "I4/mmm", "property": "Bader charges", "method": {"name": "r²SCAN, with Bader's analysis of the density", "program": "our DFT code", "known_error": "In our tests on over 100 crystals, our DFT code's and VASP's mean charges of an element differed by 0.01 e in the median, and by about 0.3 e at most, in perchlorates, where our DFT code's match a calculation with all the electrons."}, "notes": ["A Bader charge is not an oxidation state: in a salt it's usually smaller, and in an alloy it also counts how the atoms share the space.", "Our own script averages the atoms' charges, and gives any maximum of the density on a bond between two like atoms of a non-metal or metalloid to those atoms.", "Electrons between the atoms, as in an electride, count as an atom's unless the density has a maximum there.", "The values leave out spin–orbit coupling.", "The remaining notes are on the crystal's structure and ground state.", "r²SCAN can give a metal moments that are too large, or that the real one lacks, and can choose the wrong order."], "caution": "The crystal's structure or ground state is in some doubt; see the notes after the results.", "values": {"mean_charges_e": {"Rh": -0.83, "V": 1.14, "Sn": 0.51}, "mean_basin_volumes_Å3": {"Rh": 17.5, "V": 10.2, "Sn": 15.6}}, "structure": {"cell": {"a": 4.121, "c": 7.176}, "sites": [["Rh", "4d", 0, 0.5, 0.25], ["V", "2a", 0, 0, 0], ["Sn", "2b", 0, 0, 0.5]], "relaxed_in": "r²SCAN", "starting_structure": "a measured one from the Crystallography Open Database"}, "ground_state": {"method": "r²SCAN", "program": "our DFT code", "energy_above_hull_meV_per_atom": 0, "magnetic_order": "antiferromagnetic"}, "notes_on_the_results": {"notes": ["The remaining notes are on the crystal's structure and ground state.", "Learned potentials relaxed some other structures of this formula and put them higher, and DFT didn't calculate them, so one may still be lower."]}, "run_times": {"this_property": ["Our DFT code, r²SCAN single point with Bader charges (16 atoms, 864 k-points, spin-polarised): 52 s on 16 vCPUs (AMD EPYC)."]}}